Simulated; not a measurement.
{"formula": "Ag3Mg2SbO6", "space_group": "P3_112", "property": "quasiparticle band gap", "method": {"name": "G₀W₀ from r²SCAN with the DFT code's correction for the incomplete basis, without phonons or spin–orbit coupling, but for the values that name the coupling", "program": "The DFT code, with the basis correction from", "known_error": "In our tests on 29 compounds of Ag, G₀W₀ from r²SCAN with the basis correction and the self-energy's diagonal alone missed 16 measured band gaps by 0.2 eV on average (by 7% in the median) and by 0.4 at worst, and was too wide in 4 and too narrow in 12. It lay from 0.27 eV below to 0.70 eV above the 13 measured optical gaps, which excitons can lower, and differed from them by 9% in the median. Spin–orbit coupling was included in those tests."}, "notes": ["For the gap with spin–orbit coupling, each band edge is moved as the coupling moves it in r²SCAN.", "Excitons absorb light below this gap: by some tens of meV in a covalent semiconductor, by up to several tenths of an eV in an oxide, and by 1 to 4 eV where molecular ions or separate groups, such as NO₂⁻ or VO₄³⁻, hold them."], "caution": "Some of these results are doubtful; see the notes after them.", "values": {"band_gap_eV": 2.77, "gap_type": "direct, or nearly so", "valence_top_at": "Γ", "conduction_bottom_at": "Γ", "least_direct_gap_eV": 2.77, "numerical_error_eV": 0.25, "quasiparticle_weight_at_valence_top": 0.76, "quasiparticle_weight_at_conduction_bottom": 0.79, "gap_between_the_same_states_in_r²SCAN_eV": 1.45, "gap_between_the_same_states_with_bare_exchange_eV": 9.2, "band_gap_with_spin_orbit_eV": 2.76, "least_direct_gap_with_spin_orbit_eV": 2.76}, "structure": {"cell": {"a": 5.356, "c": 18.71}, "sites": [["Ag", "3a", 0.107, 0.893, "1/3"], ["Ag", "3a", 0.4441, 0.5559, "1/3"], ["Ag", "3a", 0.7813, 0.2187, "1/3"], ["Mg", "3b", 0.4451, 0.5549, "5/6"], ["Mg", "3b", 0.7784, 0.2216, "5/6"], ["Sb", "3b", 0.1118, 0.8882, "5/6"], ["O", "6c", 0.0957, 0.2079, 0.5549], ["O", "6c", 0.1118, 0.5424, 0.1117], ["O", "6c", 0.4314, 0.2074, 0.8883]], "relaxed_in": "r²SCAN", "starting_structure": "a guess, made by putting other elements into another crystal's structure, and relaxing or resizing it with learned potentials"}, "ground_state": {"method": "r²SCAN", "program": "dft", "energy_above_hull_meV_per_atom": 0, "band_gap_eV": 1.45, "band_gap_with_spin_orbit_eV": 1.44, "magnetic_order": "none"}, "notes_on_the_results": {"notes": ["Other k-points, in another valley or along a flat band, lie so near an edge in energy that whether the gap is direct is too close to tell. Taken at face value, the valence band is 0.03 eV lower at M than at Γ.", "On 16 k-points, with the screening and the empty bands cut off at 100 eV, G₀W₀'s gap is an unconverged 2.48 eV between the final edge states. Extrapolating the mesh, from 9 and 16 points, changes that by −0.01 eV. The DFT code's own correction for the incomplete basis, taken from two further runs on that finer mesh, one without it and one with it and with the program's own choice of bands and screening cutoff, changes it by +0.31 eV. The numerical error is about ±0.25 eV, mostly from the basis. The basis's share of that error isn't measured for this crystal, but is taken as 40% of the correction, and at least 0.25 eV.", "The compact d levels of Ag converge very slowly with the basis in GW, so where they form a band edge, the gap rests on the DFT code's correction for that basis, and may be off by a few tenths of an eV.", "Spin–orbit coupling changes r²SCAN's gap by under 0.02 eV.", "As is usual, this G₀W₀ takes only the self-energy's diagonal, and linearises the quasiparticle equation. The weights Z are from the runs without the basis correction.", "The DFT code gives the quasiparticle levels and their correction for the basis, and our own scripts extrapolate them in k-points and interpolate them onto a denser mesh of k-points."]}, "run_times": {"this_property": ["G₀W₀@r²SCAN quasiparticle energies with their ground state, 2 runs (36 atoms, 1,247 bands, 100 eV screening cutoff): 56 s (9 k-points) and 83 s (16 k-points) on 16 vCPUs (Intel Xeon).", "r²SCAN single point with band energies (36 atoms, 48 k-points, bands at 4 k-points): 29 s on 16 vCPUs (Intel Xeon).", "G₀W₀@r²SCAN quasiparticle energies without the basis correction, with their ground state (36 atoms, 16 k-points, 1,247 bands, 100 eV screening cutoff): 7.4 min on 4 vCPUs (Intel Xeon).", "G₀W₀@r²SCAN quasiparticle energies with the basis correction, with their ground state (36 atoms, 16 k-points, 826 bands, 100 eV screening cutoff): 8.1 min on 4 vCPUs (Intel Xeon).", "r²SCAN+SOC single point with band energies (36 atoms, 48 k-points, with a search for the band edges over many further k-points): 3.1 min on 16 vCPUs (Intel Xeon).", "Together these used 2.6 vCPU-hours."]}}